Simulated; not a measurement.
{"material": "amorphous SiO₂/largely crystalline HfO₂ with an oxide layer of 75% Al and 25% Ga", "family": "dipole layers between amorphous silica and largely crystalline hafnia", "design": {"dopant": "Ga", "codopant": "Al", "share": 75}, "added_cations_1e14_per_cm2": {"Al": 5.44, "Ga": 1.81}, "method": "Learned potentials made this structure. NEP89 quenched the two films, and PET-MAD relaxed them, and then, with every mass set to 25 u, melted the middle of the stack at 5000 K, held it at 3200 K for 4.5 ps, cooled it to 1400 K in 9 ps and then to 100 K, and relaxed it. r²SCAN at 500 eV (PAW, Γ point, dipole correction) then relaxed it for up to 12 steps, towards 0.12 eV/Å. Atoms tagged 0 stayed where the potentials put them, and those tagged 2 moved as one body. The undoped stacks' and crystalline oxides' values were calculated beforehand in the DFT code, with the same PAW files. A threshold shift is the vacuum step of a blank, which is the same stack with a layer of HfO₂, less this stack's.", "check_against_measurements": "This method missed its check: for six elements, differences between mean shifts were 0.32 V off, where 0.25 was allowed and predicting no change gives 0.44. That supports a large change's direction, and not its size. The other quantities are unchecked. Measured with Al alone, in other stacks: +40 mV for each 10¹⁴/cm² (Suarez-Segovia et al., IEEE Electron Device Letters), and +0.12 V for 0.56 nm of its oxide (Zheng et al., IEEE Transactions on Electron Devices, 2022). No measured shift was compared for Ga.", "limits": "There is no silicon channel, gate metal or fixed charge, and the layer was put at the interface by hand. The potentials have no explicit long-range electrostatics. PET-MAD's energies favour large dipoles more than r²SCAN's do, so it probably exaggerates differences between layers. The slab's free faces can set its gap. The melt's height is fixed by an assumed volume for each oxide, which the added thickness mostly repeats.", "note": "This is one small glass. Its step scatters from glass to glass by 0.6 to 1.2 V, depending on the layer, so only the mean of many is a prediction. A state's shares are as the DFT code divides it among the atoms, and another division would give other shares.", "zero_of_the_shifts": "The blank only adds HfO₂ to HfO₂, which should shift nothing, yet its vacuum step lies 0.26 ± 0.05 V from that of the stack with no layer, for an unknown cause. So the zero of these shifts is unsure by about that much, and those from the blank were mostly more negative than the measured ones.", "threshold_shift_of_all_cells_V": {"mean": 0.193, "standard_error": 0.076, "cells": 128, "mean_from_the_stack_with_no_layer": 0.458}, "r2SCAN": {"vacuum_step_hafnia_less_silica_eV": -2.842, "slab_gap_eV": 3.135, "highest_filled_state_shares": {"Si": 0.03, "O": 0.96, "Hf": 0.0, "Al": 0.01, "Ga": 0.0}, "lowest_empty_state_shares": {"Si": 0.0, "O": 0.42, "Hf": 0.52, "Al": 0.0, "Ga": 0.05}, "threshold_shift_V": 1.059, "largest_force_left_eV_per_angstrom": 0.106, "dopants": {"Al": {"effective_coordination_number": 3.93, "oxygen_bond_angstrom": 1.757, "share_of_its_oxygens_on_Si": 0.43, "share_of_its_oxygens_on_Hf": 0.76}, "Ga": {"effective_coordination_number": 4.12, "oxygen_bond_angstrom": 1.893, "share_of_its_oxygens_on_Si": 0.22, "share_of_its_oxygens_on_Hf": 0.78}}, "Si_O_Si_bridges": 42, "oxygens_on_one_Si": 13, "O_O_bonds": 0}, "structure_from_the_learned_potentials": {"cell_angstrom": [10.5, 10.5, 28.0], "elements": "Si Si Si O O Si O Si O O O O O Si O Si O Si O O O Si O O Si O O O O O Si Si Si O Si Si O Si O O O O Si O Si O O O O O Si Si O O O Si Si O O O Si O O Si O O O O O O O O O O Hf O Hf Hf Hf O O Hf O O O O O O Hf Hf O Hf Hf O O Hf Hf O O Hf Hf Hf O O O Hf O Hf O Hf Hf O O O O O Hf O O Hf O O O O O O O O O O Hf O O O O O Hf O O Hf O O O Hf Al Al O O O Al O O O O Al O O Al O O Ga Al O Ga", "tags": "01111111100001010101110111110010001100111110011111000000000100001001011121112222112112211221212212122121211122121112112211112121121122212122222111111111111111111111", "positions_angstrom": [[6.223, 4.49, 6.384], [6.399, 4.512, 9.476], [8.746, 3.566, 13.386], [3.33, 0.723, 12.706], [8.911, 6.866, 13.1], [1.47, 5.837, 10.344], [1.082, 4.949, 9.067], [10.275, 6.077, 12.74], [9.997, 4.545, 13.193], [4.187, 0.811, 5.734], [7.568, 8.087, 5.835], [6.368, 3.982, 7.912], [7.666, 4.291, 5.636], [6.012, 5.216, 13.663], [9.73, 7.758, 7.316], [4.736, 1.23, 11.93], [4.166, 2.169, 7.928], [6.601, 10.162, 13.914], [9.373, 4.705, 7.571], [8.845, 2.222, 12.446], [0.713, 9.118, 11.616], [1.956, 10.177, 12.248], [4.89, 8.663, 6.189], [2.25, 9.428, 13.805], [7.831, 7.564, 14.051], [6.975, 6.043, 9.854], [6.607, 8.988, 10.354], [7.674, 0.48, 14.948], [3.679, 10.112, 8.027], [10.27, 10.38, 7.044], [7.236, 10.194, 9.362], [9.988, 9.17, 8.058], [6.169, 7.696, 6.644], [6.127, 0.39, 8.209], [6.186, 7.492, 9.804], [4.317, 5.632, 10.982], [9.416, 6.224, 5.287], [9.2, 7.764, 5.782], [9.742, 3.186, 9.833], [2.742, 5.292, 11.211], [3.583, 8.486, 16.857], [0.088, 6.008, 11.173], [1.558, 8.824, 10.186], [8.571, 9.499, 8.735], [10.389, 3.931, 8.583], [4.717, 7.14, 10.432], [7.82, 0.836, 10.298], [7.131, 3.503, 10.444], [2.685, 9.882, 10.754], [7.539, 8.978, 13.326], [9.216, 4.729, 5.94], [3.746, 9.859, 6.407], [6.428, 7.874, 8.268], [5.076, 3.48, 5.779], [2.205, 9.547, 5.867], [0.645, 10.102, 5.711], [0.906, 2.618, 6.041], [0.977, 9.071, 8.678], [0.717, 1.18, 5.239], [4.818, 4.588, 9.87], [3.995, 2.358, 6.308], [5.842, 6.102, 6.346], [2.51, 2.918, 5.916], [4.596, 0.791, 8.69], [4.657, 1.05, 10.321], [0.59, 2.769, 7.661], [10.373, 3.712, 5.365], [2.014, 7.309, 9.998], [10.183, 8.895, 5.016], [8.514, 4.985, 16.51], [5.994, 0.482, 12.671], [7.329, 4.292, 13.376], [9.646, 4.652, 21.162], [10.079, 9.4, 14.531], [7.66, 6.376, 17.536], [5.104, 4.502, 14.798], [0.897, 0.517, 21.455], [6.146, 8.425, 22.552], [2.642, 3.179, 22.554], [6.146, 9.899, 21.163], [4.63, 2.998, 19.194], [0.574, 1.068, 17.669], [6.145, 1.927, 20.969], [0.651, 4.396, 16.396], [3.137, 3.181, 17.262], [4.394, 1.882, 22.927], [0.896, 1.887, 22.927], [2.514, 0.399, 17.109], [7.696, 0.937, 17.281], [9.646, 3.181, 22.554], [2.647, 9.902, 21.169], [0.938, 6.267, 17.447], [6.143, 3.177, 22.554], [0.833, 7.803, 15.977], [0.896, 7.135, 22.928], [9.649, 8.43, 22.556], [4.348, 6.602, 17.734], [2.646, 1.929, 20.969], [9.631, 7.197, 17.732], [4.396, 0.515, 21.454], [4.393, 5.764, 21.448], [9.726, 0.858, 14.036], [6.149, 7.175, 20.965], [6.429, 2.381, 17.408], [7.892, 1.882, 22.926], [2.483, 0.914, 14.764], [7.578, 5.326, 19.28], [2.816, 9.378, 18.62], [7.897, 7.132, 22.921], [0.895, 5.768, 21.452], [6.194, 9.171, 19.118], [0.892, 4.329, 22.981], [9.323, 2.165, 17.315], [2.813, 5.762, 16.644], [5.118, 5.502, 12.376], [4.394, 4.323, 22.975], [4.556, 1.676, 17.6], [1.276, 5.261, 19.148], [9.652, 1.931, 20.971], [2.646, 8.428, 22.554], [4.35, 1.484, 15.428], [6.047, 7.785, 17.242], [9.589, 9.875, 17.379], [4.822, 2.742, 12.474], [7.894, 4.325, 22.977], [4.202, 5.456, 19.369], [9.648, 9.902, 21.168], [7.641, 0.295, 19.194], [2.529, 3.052, 14.575], [6.145, 4.649, 21.162], [9.892, 8.673, 19.189], [1.313, 7.952, 18.684], [4.397, 7.13, 22.921], [2.644, 7.179, 20.967], [9.656, 7.181, 20.968], [4.282, 0.307, 19.234], [7.894, 5.764, 21.45], [0.847, 10.319, 19.287], [2.643, 4.651, 21.166], [7.896, 0.514, 21.454], [4.398, 9.572, 22.979], [7.894, 9.574, 22.98], [0.898, 9.577, 22.984], [2.623, 3.655, 19.261], [5.164, 9.009, 16.286], [9.539, 3.646, 16.32], [8.267, 7.756, 15.628], [0.999, 6.742, 13.515], [0.612, 1.19, 15.54], [1.024, 8.268, 14.282], [5.83, 5.31, 17.413], [5.394, 9.439, 14.684], [6.513, 6.645, 14.231], [1.14, 2.476, 18.824], [2.358, 4.108, 15.995], [4.378, 8.198, 19.196], [9.141, 2.805, 14.796], [8.421, 2.396, 10.616], [0.927, 0.847, 12.956], [7.884, 8.18, 19.078], [4.403, 2.971, 14.204], [9.732, 8.567, 16.144], [5.866, 10.299, 17.296], [5.94, 4.335, 19.056]]}, "structure_after_r2SCAN": {"cell_angstrom": [10.5, 10.5, 28.0], "elements": "Si Si Si O O Si O Si O O O O O Si O Si O Si O O O Si O O Si O O O O O Si Si Si O Si Si O Si O O O O Si O Si O O O O O Si Si O O O Si Si O O O Si O O Si O O O O O O O O O O Hf O Hf Hf Hf O O Hf O O O O O O Hf Hf O Hf Hf O O Hf Hf O O Hf Hf Hf O O O Hf O Hf O Hf Hf O O O O O Hf O O Hf O O O O O O O O O O Hf O O O O O Hf O O Hf O O O Hf Al Al O O O Al O O O O Al O O Al O O Ga Al O Ga", "tags": "01111111100001010101110111110010001100111110011111000000000100001001011121112222112112211221212212122121211122121112112211112121121122212122222111111111111111111111", "positions_angstrom": [[6.223, 4.49, 6.384], [6.328, 4.527, 9.459], [8.536, 3.589, 13.262], [3.198, 0.765, 12.66], [8.733, 6.921, 12.95], [1.397, 5.835, 10.319], [1.081, 4.942, 9.038], [10.093, 6.096, 12.627], [9.776, 4.58, 13.092], [4.187, 0.811, 5.734], [7.568, 8.087, 5.835], [6.368, 3.982, 7.912], [7.666, 4.291, 5.636], [5.826, 5.231, 13.581], [9.73, 7.758, 7.316], [4.59, 1.302, 11.875], [4.166, 2.169, 7.928], [6.402, 10.196, 13.802], [9.373, 4.705, 7.571], [8.708, 2.25, 12.334], [0.635, 9.1, 11.584], [1.855, 10.203, 12.185], [4.89, 8.663, 6.189], [2.084, 9.475, 13.755], [7.63, 7.593, 13.895], [6.895, 6.046, 9.884], [6.562, 8.987, 10.347], [7.46, 0.471, 14.873], [3.679, 10.112, 8.027], [10.27, 10.38, 7.044], [7.219, 10.17, 9.343], [9.988, 9.17, 8.058], [6.169, 7.696, 6.644], [6.127, 0.39, 8.209], [6.123, 7.503, 9.787], [4.204, 5.656, 10.889], [9.416, 6.224, 5.287], [9.2, 7.764, 5.782], [9.707, 3.198, 9.822], [2.65, 5.275, 11.192], [3.29, 8.54, 16.653], [-0.026, 6.02, 11.077], [1.518, 8.805, 10.176], [8.571, 9.499, 8.735], [10.389, 3.931, 8.583], [4.621, 7.16, 10.339], [7.79, 0.824, 10.274], [7.045, 3.507, 10.432], [2.631, 9.865, 10.743], [7.311, 9.006, 13.189], [9.216, 4.729, 5.94], [3.746, 9.859, 6.407], [6.428, 7.874, 8.268], [5.076, 3.48, 5.779], [2.205, 9.547, 5.867], [0.645, 10.102, 5.711], [0.906, 2.618, 6.041], [0.977, 9.071, 8.678], [0.717, 1.18, 5.239], [4.733, 4.604, 9.8], [3.995, 2.358, 6.308], [5.842, 6.102, 6.346], [2.51, 2.918, 5.916], [4.596, 0.791, 8.69], [4.572, 1.049, 10.296], [0.59, 2.769, 7.661], [10.373, 3.712, 5.365], [1.97, 7.295, 10.003], [10.183, 8.895, 5.016], [8.226, 5.018, 16.304], [5.88, 0.627, 12.613], [7.114, 4.285, 13.284], [9.325, 4.663, 20.927], [9.864, 9.444, 14.302], [7.367, 6.419, 17.306], [4.881, 4.545, 14.696], [0.576, 0.528, 21.22], [5.825, 8.436, 22.317], [2.321, 3.19, 22.32], [5.825, 9.91, 20.928], [4.318, 3.054, 19.007], [0.279, 1.116, 17.483], [5.825, 1.938, 20.735], [0.358, 4.422, 16.225], [2.843, 3.227, 17.052], [4.073, 1.893, 22.692], [0.575, 1.898, 22.692], [2.24, 0.45, 16.911], [7.414, 0.97, 17.079], [9.325, 3.192, 22.32], [2.326, 9.913, 20.934], [0.617, 6.301, 17.236], [5.822, 3.188, 22.319], [0.55, 7.87, 15.808], [0.575, 7.146, 22.693], [9.328, 8.441, 22.321], [4.047, 6.636, 17.508], [2.325, 1.94, 20.734], [9.338, 7.186, 17.586], [4.075, 0.526, 21.219], [4.073, 5.774, 21.213], [9.55, 0.912, 13.838], [5.828, 7.186, 20.73], [6.16, 2.427, 17.279], [7.571, 1.893, 22.691], [2.26, 0.969, 14.664], [7.28, 5.346, 19.058], [2.514, 9.408, 18.405], [7.576, 7.143, 22.686], [0.574, 5.779, 21.217], [5.895, 9.185, 18.897], [0.571, 4.34, 22.746], [9.027, 2.202, 17.167], [2.509, 5.81, 16.432], [4.981, 5.566, 12.289], [4.073, 4.334, 22.741], [4.274, 1.722, 17.423], [0.953, 5.313, 18.952], [9.331, 1.942, 20.736], [2.326, 8.438, 22.319], [4.127, 1.561, 15.292], [5.749, 7.821, 17.014], [9.3, 9.918, 17.181], [4.598, 2.833, 12.346], [7.573, 4.336, 22.742], [3.869, 5.499, 19.134], [9.327, 9.913, 20.933], [7.353, 0.286, 18.989], [2.276, 3.102, 14.399], [5.824, 4.66, 20.927], [9.581, 8.698, 18.969], [1.016, 7.994, 18.475], [4.076, 7.141, 22.686], [2.324, 7.19, 20.733], [9.336, 7.192, 20.734], [3.971, 0.34, 19.027], [7.574, 5.775, 21.215], [0.543, 10.364, 19.085], [2.322, 4.662, 20.931], [7.575, 0.524, 21.22], [4.077, 9.583, 22.744], [7.574, 9.585, 22.745], [0.577, 9.588, 22.75], [2.316, 3.721, 19.026], [4.867, 9.056, 16.082], [9.249, 3.674, 16.168], [8.044, 7.816, 15.472], [0.811, 6.733, 13.436], [0.355, 1.248, 15.38], [0.818, 8.309, 14.101], [5.534, 5.35, 17.211], [5.145, 9.488, 14.496], [6.345, 6.653, 14.144], [0.839, 2.538, 18.611], [2.061, 4.165, 15.789], [4.074, 8.228, 18.98], [8.894, 2.815, 14.664], [8.344, 2.407, 10.514], [0.785, 0.884, 12.827], [7.575, 8.187, 18.855], [4.145, 3.049, 14.06], [9.486, 8.678, 15.909], [5.572, 10.341, 17.101], [5.672, 4.331, 18.804]]}, "run_times": ["melt and quench of 2 cells with the learned potential PET-MAD, 64 runs (164 atoms): 2,020 to 6,448 s each on 4 vCPUs (AMD EPYC, Intel Xeon).", "r²SCAN relaxation, 128 runs (164 atoms): 102 to 666 s each on 16 vCPUs (AMD EPYC, Intel Xeon).", "HSE06 single point, 4 runs (164 atoms): 408 to 1,128 s each on 16 vCPUs (AMD EPYC, Intel Xeon)."]}